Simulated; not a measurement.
{"formula": "Zr2PtGa2", "space_group": "P4/mbm", "property": "Bader charges", "method": {"name": "r²SCAN, with Bader's analysis of the density", "program": "our DFT code", "known_error": "In our tests on over 100 crystals, our DFT code's and VASP's mean charges of an element differed by 0.01 e in the median, and by about 0.3 e at most, in perchlorates, where our DFT code's match a calculation with all the electrons."}, "notes": ["A Bader charge is not an oxidation state: in a salt it's usually smaller, and in an alloy it also counts how the atoms share the space.", "Our own script averages the atoms' charges, and gives any maximum of the density on a bond between two like atoms of a non-metal or metalloid to those atoms.", "Electrons between the atoms, as in an electride, count as an atom's unless the density has a maximum there.", "The values leave out spin–orbit coupling."], "values": {"mean_charges_e": {"Zr": 1.47, "Pt": -1.71, "Ga": -0.62}, "mean_basin_volumes_Å3": {"Zr": 15.1, "Pt": 25.4, "Ga": 16.7}}, "structure": {"cell": {"a": 6.513, "c": 4.202}, "sites": [["Zr", "4g", 0.172, 0.672, 0], ["Pt", "2b", 0, 0, 0.5], ["Ga", "4h", 0.3649, 0.8649, 0.5]], "relaxed_in": "r²SCAN", "starting_structure": "a calculated one from the Alexandria database"}, "ground_state": {"method": "r²SCAN", "program": "our DFT code", "energy_above_hull_meV_per_atom": 19, "magnetic_order": "none"}, "run_times": {"this_property": ["Our DFT code, r²SCAN single point with Bader charges (10 atoms, 504 k-points): 29 s on 4 vCPUs (AMD EPYC)."]}}